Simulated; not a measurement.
{"formula": "Sr2YAg5S6", "space_group": "C2/m", "property": "point defect", "of": {"defect": "Cr on Y's site"}, "method": {"name": "r²SCAN supercell at one k-point, searched from several starting structures in PBEsol, corrected for its size, and set against HSE06's band edges", "program": "VASP 6.6.1, with our DFT code for the band edges and the permittivity, and pydefect 0.10.1 for the correction", "known_error": "Twenty-nine levels of Ti to Cu, nearly all in tetrahedral semiconductors, were 0.2 eV from measured ones on average, but both in gaps of over 3.5 eV were 0.8 too high; formation energies were 0.5 eV off for Schottky and Frenkel pairs, nearly all in halides, and a like calculation of neutral oxygen vacancies was 0.8 eV off."}, "notes": ["Charges from +3 to −3 were calculated, in a supercell of 70 atoms whose images lie 11.2 Å apart. There, at one mean-value k-point, away from Γ, VASP relaxed 46 defect structures with PBEsol, and then, with r²SCAN, the best at each charge that the defect held. A relaxation stops, often at its first step in the second functional, once it is predicted to gain under 4 meV more in the first or 8 meV in the second, and that gain is counted. One that runs out of steps may have up to 50 meV left. The size correction (after Kumagai and Oba) uses a static permittivity of 13.9 to 15.1 by axis.", "Only the nearest neighbours are listed, so longer bonds may be left out.", "The remaining notes are on the crystal's structure and ground state.", "r²SCAN puts Cu's and Ag's filled d levels too high, so such a compound's gap is typically 0.6 to 1.1 eV too narrow, and can close."], "caution": "Some of these results are doubtful; see the notes after them.", "structure": {"cell": {"a": 13.724, "b": 4.048, "c": 11.226, "beta": 96.6}, "sites": [["Ag", "2a", 0, 0, 0], ["Ag", "4i", 0.0122, 0, 0.2509], ["Ag", "4i", 0.3479, 0, 0.0415], ["Sr", "4i", 0.2568, 0, 0.6953], ["Y", "2d", 0, 0.5, 0.5], ["S", "4i", 0.1289, 0, 0.4504], ["S", "4i", 0.1579, 0, 0.1135], ["S", "4i", 0.3998, 0, 0.271]], "relaxed_in": "r²SCAN", "starting_structure": "a calculated one, made by putting other elements into a structure from the Materials Project or the Crystallography Open Database and relaxing it with the learned potential PET-OMat"}, "values": {"stable_charges": null, "transition_levels": null, "formation_energy_with_fermi_level_at_valence_band_top_eV": null, "formation_energy_with_fermi_level_in_mid_gap_eV": null}, "ground_state": {"method": "r²SCAN", "program": "our DFT code", "energy_above_hull_meV_per_atom": 0, "magnetic_order": "none"}, "notes_on_the_results": {"notes": ["The band edges are HSE06's, by our DFT code, 2.3 eV apart. Aligned by the mean electrostatic potential, HSE06's valence-band top lies 0.48 eV below r²SCAN's, and its conduction-band bottom 0.14 eV above r²SCAN's, whose gap is 1.67 eV with the supercell's settings. Unless it is said below, a deep level stays put while those edges move, so its depth changes by that edge's shift.", "The defect's levels aren't settled, since at a charge of +3 a run didn't finish or didn't settle.", "The study goes on without counting those runs of the defect, so none of the numbers below is settled. That leaves no calculated state at a charge of +3, though one there may be stable. It may lie far lower, so any formation energy below may be far too high, and any charge beyond those that were calculated is a guess. As the Fermi level rises through the gap, the defect's charge goes from 0 to −1. (0/−1) lies 1.34 eV above the valence-band top and 0.95 eV below the conduction-band bottom.", "At a charge of 0, with three unpaired electrons and 93% of the atoms' spin on one Cr, it has 6 S at 2.43 to 2.66 Å, where Y had 6 S at 2.78 Å, and one Ag atom has moved 0.9 Å away from the defect's site. At a charge of −1, with four unpaired electrons and 95% of the atoms' spin on one Cr, it has 6 S at 2.61 to 2.96 Å, where Y had 6 S at 2.78 Å.", "Formation energy, not settled: 1.40 eV with the Fermi level in mid-gap (1.40 eV at the valence-band top and 0.45 eV at the conduction-band bottom), under the conditions of growth that favour the defect most, with chemical potentials, counted from the elements at 0 K, of −2.74 eV for Cr and −6.16 eV for Y, in equilibrium with solid Ag₂S from the Materials Project, solid SrS from the Materials Project and solid AgCrS₂ (structure by analogy).", "At a charge of −1 the defect can capture a hole from the valence-band top, which frees 1.34 eV. Its luminescence isn't settled, since its levels aren't, so these numbers are only for information. The atoms then move, by 10.0 amu^½ Å in mass-weighted distance, and give 0.55 eV to phonons, so the emission peaks at 0.79 eV. Of that relaxation, 0.13 eV is the correction for the cell's size, mostly for the ions' polarisation beyond it. The motion and its forces are only those within the cell. By the forces that set off that motion, the phonons' mean energy is 20 meV, and so the Huang–Rhys factor is 28. That makes the band 0.24 eV wide at half its height in the cold, and 0.41 eV at 300 K. The two states' parabolas cross 0.28 eV up, which is the classical barrier to capture without light. Any error in HSE06's gap passes into these energies.", "At a charge of +3, +1, −1, −2 and −3 at least one starting structure didn't settle, or rearranged the whole cell, and is left out. Where Cr has a partly filled d or f shell, its levels are less sure, since r²SCAN misplaces such a shell."]}, "run_times": {"this_property": ["Our DFT code, r²SCAN single point (14 atoms, 36 k-points): 16 s on 4 vCPUs (Intel Xeon Platinum 8488C).", "Our DFT code, HSE06 single point with band energies (14 atoms, 36 k-points, bands at 2 k-points): 69 s on 16 vCPUs (AMD EPYC).", "Our DFT code, r²SCAN single point with band energies (14 atoms, 96 k-points, bands at 4 k-points): 42 s on 4 vCPUs (Intel Xeon).", "Our DFT code, r²SCAN DFPT Γ-point phonons, permittivity and Born charges with their ground state (14 atoms, 60 k-points, further k-points of its own for the field's response): 82 s on 16 vCPUs (AMD EPYC).", "pydefect, finite-size charge corrections, 40 runs: 2 to 4 s each on 4 vCPUs, summing to 1.7 min.", "Its runs, timed or not, include those on the perfect crystal, and any on an element, but not those behind its hull of competing phases."]}}